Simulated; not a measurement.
{"formula": "Sc4Co2In5", "space_group": "P2/m", "property": "magnetic ordering temperature, exchange couplings and magnons", "method": {"name": "r²SCAN linear response, with a classical Monte Carlo", "program": "The DFT code and UppASD 6.0.2"}, "notes": ["The spins are turned slightly, with all the electrons free to relax, and the energy is mapped on E = −Σ J e·e over pairs of unit vectors, so a positive J favours parallel spins.", "The Curie–Weiss temperature is much rougher than an ordering temperature, and can have the wrong sign where couplings compete.", "A coupling's neighbours are the number of such pairs that an atom of its first site has, on average.", "An element's sites are numbered as they come in the structure.", "The remaining notes are on the crystal's structure and ground state.", "r²SCAN can give a metal moments that are too large, or that the real one lacks, and can choose the wrong order."], "caution": "Some of these results are doubtful; see the notes after them.", "values": {"curie_temperature_K": 296, "mean_field_temperature_K": 762, "curie_weiss_temperature_K": 762, "model_keeps_the_order": true, "magnon_bandwidth_meV": 697, "mean_spins_by_hirshfeld_partitioning_μB": {"Co": 1.12}, "chief_couplings": [{"pair": "Co–Co", "distance_Å": 2.43, "neighbours": 1, "J_meV": 110.8}, {"pair": "Co–Co", "distance_Å": 3.32, "neighbours": 2, "J_meV": 39.2}, {"pair": "Co–Co", "distance_Å": 4.11, "neighbours": 2, "J_meV": -9.9}, {"pair": "Co–Co", "distance_Å": 6.64, "neighbours": 2, "J_meV": 9.7}, {"pair": "Co–Co", "distance_Å": 7.07, "neighbours": 2, "J_meV": -2.5}, {"pair": "Co–Co", "distance_Å": 7.75, "neighbours": 4, "J_meV": 0.41}]}, "structure": {"cell": {"a": 7.456, "b": 3.318, "c": 9.117, "beta": 95.31}, "sites": [["Sc", "2m", 0.2912, 0, 0.5641], ["Sc", "2m", 0.316, 0, 0.1621], ["Co", "2n", 0.4298, 0.5, 0.3744], ["In", "1b", 0, 0.5, 0], ["In", "2n", 0.0458, 0.5, 0.3329], ["In", "2n", 0.3459, 0.5, 0.8587]], "relaxed_in": "r²SCAN", "starting_structure": "a calculated one, made by putting other elements into a structure from the Materials Project or the Crystallography Open Database and relaxing it with the learned potential PET-OMat"}, "ground_state": {"method": "r²SCAN", "program": "dft", "energy_above_hull_meV_per_atom": 0, "magnetic_order": "ferromagnetic"}, "notes_on_the_results": {"notes": ["In this calculation it is a metal. The moments on Sc1 (0.31 μB) and Sc2 (0.25 μB) count as induced, and not as spins. Induced moments are by Hirshfeld's partitioning. The spins of Co are given the atoms' own moments, by Hirshfeld's partitioning, since the DFT code's figure for the moment that turns with each is much smaller, or of the other sign. The magnons depend on that choice, and are rough.", "All of one atom's couplings add up to: Co +197 meV. The model fades them out between 12 and 24 Å, and each sum is of the faded ones, though the chief couplings are given whole.", "In the model this order is stable against every small turn, so no spiral, canting or other order lies lower.", "Moments this small change their size as they turn, which the model leaves out, so the temperatures may be wrong by a factor of two or more.", "The magnons are from linear spin-wave theory without anisotropy, and the stiffness D of ħω = Dq² is 1010 meV Å², the geometric mean of three principal values that run from 230 to 4200. That is an exchange stiffness A of 1.7 pJ/m. The stiffness is for the crystal's own net moment, which is 0.43 times the sum of the model's spins. With the two so far apart, neither stiffness is given as a value. The higher magnons would be broadened by the electrons' spin flips. The model holds these small moments at a fixed size, so its magnons may be far off.", "The response is on a k-mesh of 400 points, with a smearing of 0.1 eV.", "A metal's distant couplings converge slowly. In our test on 142 metals of up to 16 atoms, by the force theorem, a k-mesh 1.5 times as fine, with the couplings faded out by 36 Å, changed the mean-field temperature by a median 1%. It changed those stiffnesses and magnon speeds that we would give as values by a median 3%, and one in ten by over 14%, and it reversed the order's stability against small turns in 9 of the metals."]}, "run_times": {"this_property": ["r²SCAN single point (11 atoms, 72 k-points, spin-polarised, light settings): 18 s on 4 vCPUs (AMD EPYC).", "r²SCAN single point with exchange couplings (11 atoms, 400 k-points, spin-polarised): 6.9 min on 16 vCPUs (Intel Xeon).", "UppASD, classical Heisenberg Monte Carlo temperature scan with the model's ground state and spin waves (2 spins and 508 couplings per cell, supercells of some thousands of spins): 4.9 min on 2 vCPUs (AMD EPYC).", "Together these used 2.0 vCPU-hours."]}}